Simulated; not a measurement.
{"material": "amorphous Ho₂Ti₂O₇ on 4H-SiC", "family": "amorphous insulators on GaN and silicon carbide", "design": {"channel": "4H-SiC", "host": "Ti", "guest": "Ho", "share": 0.5, "nitrogen": 0}, "what": "one periodic stack of amorphous Ho₂Ti₂O₇ and 4H-SiC(0001), with two interfaces", "formula": "Ho18Ti18C120H24O75Si120", "method": "Quenched from the melt with the learned potential PET-MAD, and partly relaxed in r²SCAN (our DFT code) with the channel's inner planes held. The barriers use this stack's line-up, HSE06 edges for the channel, and dielectric-dependent PBE0 edges for the vibrating glass. The channel is two mirrored halves, whose backs are capped with hydrogen and face each other across a gap.", "check_against_measurements": {"summary": "Barriers for holes were compared with 18 photoemission values from three groups, mostly of simple oxides on GaN. A change of insulator within one group's values was 0.63 eV off, against 1.03 eV for predicting no change, but among the metal oxides alone it was hardly better than predicting no change. Barriers for electrons failed the same check (1.6 eV off, no better than no change), and oxynitrides, the interface's own dipole and the other properties are unchecked.", "properties": {"barrier for holes": {"bar": "missed, with an error in a change of 0.63 eV, where 0.5 was allowed and predicting no change gives 1.03", "least_change_taken_as_resolved": "0.65 eV"}}, "failed": {"barrier for electrons": "an error in a change of 1.63 eV, against a bar of 0.50 and 1.60 for predicting no change"}}, "known_limit": "Against 12 measured cases on GaN and SiC, ten of this method's conduction edges were within about 0.8 eV, as often high as low. MgO's was about 3 eV too low, and that of an oxide of Al and Ti 1.5 eV too high. So a change in the barrier for electrons between insulators was no better than predicting none. Where our DFT code holds a lanthanide's 4f shell in the core, it uses pslibrary's PAW files with an added f projector. That projector was set by agreement with VASP, so a repeat in VASP isn't wholly independent.", "caveats": ["The learned potential treated Ho as Y. DFT has Ho with its 4f shell in the core, so the edges leave out any 4f levels.", "By our own rule, a cell is partly crystallised if its cations' strongest Bragg peak is over half a perfect crystal's. Glassy ones have 0.15 to 0.4 of it, and some lie between.", "The hybrid's gaps of these glasses can miss those of real films by about 2 eV either way. Silica's is 9.9 eV against a measured 8.9 (Afanas'ev and Stesmans, 2000), and MgO's barriers on GaN are 2.3 eV for holes and 0.1 for electrons, against a measured 1.2 and 2.8 (Supardan and colleagues, 2019)."], "quench_ps": 13.8, "partly_crystallised": false, "strongest_bragg_peak_of_the_cations": 0.295, "barriers_ev": {"electrons": 0.329, "holes": 1.742}, "r2scan_gap_at_one_k_point_ev": 1.873, "largest_force_left_ev_angstrom": 0.055, "structure_from_learned_potential": {"lattice_angstrom": [[9.228, 5.328, 0.0], [-9.228, 5.328, 0.0], [0.0, 0.0, 45.224]], "sites_fractional": [["Si", 0.0036, 0.5067, 0.6057], ["Si", 0.1683, 0.8378, 0.6051], ["Si", 0.0015, 0.0074, 0.6048], ["Si", 0.1683, 0.3361, 0.6051], ["Si", 0.3359, 0.6675, 0.6074], ["Si", 0.3304, 0.1685, 0.6065], ["Si", 0.5053, 0.5059, 0.6064], ["Si", 0.6661, 0.8353, 0.6046], ["Si", 0.5011, 0.0051, 0.6077], ["Si", 0.6699, 0.3376, 0.6065], ["Si", 0.8378, 0.6731, 0.6053], ["Si", 0.8337, 0.1722, 0.6055], ["C", 0.1711, 0.6706, 0.5924], ["C", 0.3348, 0.0044, 0.5925], ["C", 0.1682, 0.1708, 0.5912], ["C", 0.3366, 0.5031, 0.5924], ["C", 0.4987, 0.836, 0.5928], ["C", 0.5006, 0.3357, 0.5933], ["C", 0.6699, 0.6704, 0.5915], ["C", 0.8328, 0.0038, 0.5918], ["C", 0.6666, 0.1702, 0.5922], ["C", 0.8357, 0.5043, 0.5919], ["C", 0.0021, 0.8392, 0.5917], ["C", 0.0021, 0.3385, 0.5921], ["Si", 0.1678, 0.6672, 0.5505], ["Si", 0.3338, 0.001, 0.5506], ["Si", 0.1673, 0.1674, 0.5499], ["Si", 0.3341, 0.5007, 0.5505], ["Si", 0.4992, 0.8338, 0.5507], ["Si", 0.4999, 0.3335, 0.5508], ["Si", 0.6672, 0.667, 0.55], ["Si", 0.8329, 0.0005, 0.5501], ["Si", 0.6663, 0.1671, 0.5505], ["Si", 0.8337, 0.5004, 0.5503], ["Si", 0.0002, 0.8342, 0.5501], ["Si", 0.0001, 0.3343, 0.5503], ["C", 0.1667, 0.5, 0.5365], ["C", 0.3333, 0.8333, 0.5365], ["C", 0.1667, 1.0, 0.5365], ["C", 0.3333, 0.3333, 0.5365], ["C", 0.5, 0.6667, 0.5365], ["C", 0.5, 0.1667, 0.5365], ["C", 0.6667, 0.5, 0.5365], ["C", 0.8333, 0.8333, 0.5365], ["C", 0.6667, 1.0, 0.5365], ["C", 0.8333, 0.3333, 0.5365], ["C", 0.0, 0.6667, 0.5365], ["C", 0.0, 0.1667, 0.5365], ["Si", 0.1667, 0.5, 0.4946], ["Si", 0.3333, 0.8333, 0.4946], ["Si", 0.1667, 1.0, 0.4946], ["Si", 0.3333, 0.3333, 0.4946], ["Si", 0.5, 0.6667, 0.4946], ["Si", 0.5, 0.1667, 0.4946], ["Si", 0.6667, 0.5, 0.4946], ["Si", 0.8333, 0.8333, 0.4946], ["Si", 0.6667, 1.0, 0.4946], ["Si", 0.8333, 0.3333, 0.4946], ["Si", 0.0, 0.6667, 0.4946], ["Si", 0.0, 0.1667, 0.4946], ["C", 0.1667, 0.6667, 0.4807], ["C", 0.3333, 0.0, 0.4807], ["C", 0.1667, 0.1667, 0.4807], ["C", 0.3333, 0.5, 0.4807], ["C", 0.5, 0.8333, 0.4807], ["C", 0.5, 0.3333, 0.4807], ["C", 0.6667, 0.6667, 0.4807], ["C", 0.8333, 0.0, 0.4807], ["C", 0.6667, 0.1667, 0.4807], ["C", 0.8333, 0.5, 0.4807], ["C", 0.0, 0.8333, 0.4807], ["C", 0.0, 0.3333, 0.4807], ["Si", 0.1667, 0.6667, 0.4389], ["Si", 0.3333, 0.0, 0.4389], ["Si", 0.1667, 0.1667, 0.4389], ["Si", 0.3333, 0.5, 0.4389], ["Si", 0.5, 0.8333, 0.4389], ["Si", 0.5, 0.3333, 0.4389], ["Si", 0.6667, 0.6667, 0.4389], ["Si", 0.8333, 0.0, 0.4389], ["Si", 0.6667, 0.1667, 0.4389], ["Si", 0.8333, 0.5, 0.4389], ["Si", 0.0, 0.8333, 0.4389], ["Si", 0.0, 0.3333, 0.4389], ["C", 1.0, 0.5, 0.4251], ["C", 0.1667, 0.8333, 0.4251], ["C", 0.0, 0.0, 0.4251], ["C", 0.1667, 0.3333, 0.4251], ["C", 0.3333, 0.6667, 0.4251], ["C", 0.3333, 0.1667, 0.4251], ["C", 0.5, 0.5, 0.4251], ["C", 0.6667, 0.8333, 0.4251], ["C", 0.5, 1.0, 0.4251], ["C", 0.6667, 0.3333, 0.4251], ["C", 0.8333, 0.6667, 0.4251], ["C", 0.8333, 0.1667, 0.4251], ["Si", 1.0, 0.5, 0.3833], ["Si", 0.1667, 0.8333, 0.3833], ["Si", 0.0, 0.0, 0.3833], ["Si", 0.1667, 0.3333, 0.3833], ["Si", 0.3333, 0.6667, 0.3833], ["Si", 0.3333, 0.1667, 0.3833], ["Si", 0.5, 0.5, 0.3833], ["Si", 0.6667, 0.8333, 0.3833], ["Si", 0.5, 1.0, 0.3833], ["Si", 0.6667, 0.3333, 0.3833], ["Si", 0.8333, 0.6667, 0.3833], ["Si", 0.8333, 0.1667, 0.3833], ["C", 0.1667, 0.6667, 0.3693], ["C", 0.3333, 0.0, 0.3693], ["C", 0.1667, 0.1667, 0.3693], ["C", 0.3333, 0.5, 0.3693], ["C", 0.5, 0.8333, 0.3693], ["C", 0.5, 0.3333, 0.3693], ["C", 0.6667, 0.6667, 0.3693], ["C", 0.8333, 0.0, 0.3693], ["C", 0.6667, 0.1667, 0.3693], ["C", 0.8333, 0.5, 0.3693], ["C", 0.0, 0.8333, 0.3693], ["C", 0.0, 0.3333, 0.3693], ["H", 0.1667, 0.6667, 0.3457], ["H", 0.3333, 0.0, 0.3457], ["H", 0.1667, 0.1667, 0.3457], ["H", 0.3333, 0.5, 0.3457], ["H", 0.5, 0.8333, 0.3457], ["H", 0.5, 0.3333, 0.3457], ["H", 0.6667, 0.6667, 0.3457], ["H", 0.8333, 0.0, 0.3457], ["H", 0.6667, 0.1667, 0.3457], ["H", 0.8333, 0.5, 0.3457], ["H", 0.0, 0.8333, 0.3457], ["H", 0.0, 0.3333, 0.3457], ["Si", 0.9964, 0.501, 1.0], ["Si", 0.1633, 0.8355, 0.9993], ["Si", 0.9975, 0.0021, 0.9985], ["Si", 0.1597, 0.3323, 0.9984], ["Si", 0.3301, 0.665, 0.0001], ["Si", 0.3329, 0.1694, 0.9974], ["Si", 0.4977, 0.4985, 0.9995], ["Si", 0.6648, 0.8352, 0.9984], ["Si", 0.4919, 0.9929, 0.9992], ["Si", 0.6673, 0.3357, 0.9991], ["Si", 0.8296, 0.6673, 0.9989], ["Si", 0.8307, 0.1673, 0.0046], ["C", 0.1645, 0.6681, 0.0137], ["C", 0.3303, 0.002, 0.0134], ["C", 0.1651, 0.168, 0.0125], ["C", 0.3288, 0.4973, 0.0132], ["C", 0.4975, 0.8309, 0.014], ["C", 0.4989, 0.3326, 0.0134], ["C", 0.6636, 0.6677, 0.0134], ["C", 0.8316, 0.9998, 0.0139], ["C", 0.6612, 0.1641, 0.0131], ["C", 0.8315, 0.5012, 0.0141], ["C", 0.9971, 0.8354, 0.0132], ["C", 0.9974, 0.3349, 0.0146], ["Si", 0.1664, 0.6673, 0.0554], ["Si", 0.3326, 0.0005, 0.0551], ["Si", 0.167, 0.1671, 0.0548], ["Si", 0.3327, 0.4993, 0.0552], ["Si", 0.4994, 0.8325, 0.0554], ["Si", 0.4996, 0.3331, 0.0551], ["Si", 0.666, 0.6667, 0.0551], ["Si", 0.8332, 0.9994, 0.0559], ["Si", 0.6654, 0.1662, 0.0557], ["Si", 0.8329, 0.5005, 0.0554], ["Si", 0.9997, 0.8339, 0.0551], ["Si", 0.9999, 0.3337, 0.0562], ["C", 0.1667, 0.5, 0.0695], ["C", 0.3333, 0.8333, 0.0695], ["C", 0.1667, 1.0, 0.0695], ["C", 0.3333, 0.3333, 0.0695], ["C", 0.5, 0.6667, 0.0695], ["C", 0.5, 0.1667, 0.0695], ["C", 0.6667, 0.5, 0.0695], ["C", 0.8333, 0.8333, 0.0695], ["C", 0.6667, 1.0, 0.0695], ["C", 0.8333, 0.3333, 0.0695], ["C", 0.0, 0.6667, 0.0695], ["C", 0.0, 0.1667, 0.0695], ["Si", 0.1667, 0.5, 0.1113], ["Si", 0.3333, 0.8333, 0.1113], ["Si", 0.1667, 1.0, 0.1113], ["Si", 0.3333, 0.3333, 0.1113], ["Si", 0.5, 0.6667, 0.1113], ["Si", 0.5, 0.1667, 0.1113], ["Si", 0.6667, 0.5, 0.1113], ["Si", 0.8333, 0.8333, 0.1113], ["Si", 0.6667, 1.0, 0.1113], ["Si", 0.8333, 0.3333, 0.1113], ["Si", 0.0, 0.6667, 0.1113], ["Si", 0.0, 0.1667, 0.1113], ["C", 0.1667, 0.6667, 0.1253], ["C", 0.3333, 0.0, 0.1253], ["C", 0.1667, 0.1667, 0.1253], ["C", 0.3333, 0.5, 0.1253], ["C", 0.5, 0.8333, 0.1253], ["C", 0.5, 0.3333, 0.1253], ["C", 0.6667, 0.6667, 0.1253], ["C", 0.8333, 0.0, 0.1253], ["C", 0.6667, 0.1667, 0.1253], ["C", 0.8333, 0.5, 0.1253], ["C", 0.0, 0.8333, 0.1253], ["C", 0.0, 0.3333, 0.1253], ["Si", 0.1667, 0.6667, 0.167], ["Si", 0.3333, 0.0, 0.167], ["Si", 0.1667, 0.1667, 0.167], ["Si", 0.3333, 0.5, 0.167], ["Si", 0.5, 0.8333, 0.167], ["Si", 0.5, 0.3333, 0.167], ["Si", 0.6667, 0.6667, 0.167], ["Si", 0.8333, 0.0, 0.167], ["Si", 0.6667, 0.1667, 0.167], ["Si", 0.8333, 0.5, 0.167], ["Si", 0.0, 0.8333, 0.167], ["Si", 0.0, 0.3333, 0.167], ["C", 1.0, 0.5, 0.1808], ["C", 0.1667, 0.8333, 0.1808], ["C", 0.0, 0.0, 0.1808], ["C", 0.1667, 0.3333, 0.1808], ["C", 0.3333, 0.6667, 0.1808], ["C", 0.3333, 0.1667, 0.1808], ["C", 0.5, 0.5, 0.1808], ["C", 0.6667, 0.8333, 0.1808], ["C", 0.5, 1.0, 0.1808], ["C", 0.6667, 0.3333, 0.1808], ["C", 0.8333, 0.6667, 0.1808], ["C", 0.8333, 0.1667, 0.1808], ["Si", 1.0, 0.5, 0.2227], ["Si", 0.1667, 0.8333, 0.2227], ["Si", 0.0, 0.0, 0.2227], ["Si", 0.1667, 0.3333, 0.2227], ["Si", 0.3333, 0.6667, 0.2227], ["Si", 0.3333, 0.1667, 0.2227], ["Si", 0.5, 0.5, 0.2227], ["Si", 0.6667, 0.8333, 0.2227], ["Si", 0.5, 1.0, 0.2227], ["Si", 0.6667, 0.3333, 0.2227], ["Si", 0.8333, 0.6667, 0.2227], ["Si", 0.8333, 0.1667, 0.2227], ["C", 0.1667, 0.6667, 0.2366], ["C", 0.3333, 0.0, 0.2366], ["C", 0.1667, 0.1667, 0.2366], ["C", 0.3333, 0.5, 0.2366], ["C", 0.5, 0.8333, 0.2366], ["C", 0.5, 0.3333, 0.2366], ["C", 0.6667, 0.6667, 0.2366], ["C", 0.8333, 0.0, 0.2366], ["C", 0.6667, 0.1667, 0.2366], ["C", 0.8333, 0.5, 0.2366], ["C", 0.0, 0.8333, 0.2366], ["C", 0.0, 0.3333, 0.2366], ["H", 0.1667, 0.6667, 0.2603], ["H", 0.3333, 0.0, 0.2603], ["H", 0.1667, 0.1667, 0.2603], ["H", 0.3333, 0.5, 0.2603], ["H", 0.5, 0.8333, 0.2603], ["H", 0.5, 0.3333, 0.2603], ["H", 0.6667, 0.6667, 0.2603], ["H", 0.8333, 0.0, 0.2603], ["H", 0.6667, 0.1667, 0.2603], ["H", 0.8333, 0.5, 0.2603], ["H", 0.0, 0.8333, 0.2603], ["H", 0.0, 0.3333, 0.2603], ["O", 0.6635, 0.6595, 0.6904], ["Ti", 0.8528, 0.6584, 0.8188], ["O", 0.8341, 0.1801, 0.6413], ["Ti", 0.6727, 0.5168, 0.6693], ["O", 0.8587, 0.1826, 0.7005], ["Ho", 0.4485, 0.1217, 0.6782], ["O", 0.295, 0.6084, 0.806], ["O", 0.2615, 0.4239, 0.7524], ["O", 0.674, 0.3372, 0.9634], ["O", 0.1646, 0.8412, 0.9629], ["O", 0.8446, 0.5481, 0.6881], ["O", 0.8384, 0.3839, 0.7323], ["Ti", 0.8413, 0.1302, 0.7973], ["O", 0.5271, 0.0411, 0.7788], ["O", 0.3116, 0.1614, 0.6431], ["O", 0.0285, 0.293, 0.7912], ["Ti", 0.5939, 0.5084, 0.8709], ["Ti", 0.1517, 0.1447, 0.6707], ["O", 0.0321, 0.3851, 0.8519], ["O", 0.1731, 0.3015, 0.6937], ["O", 0.3253, 0.6594, 0.9636], ["O", 0.381, 0.2526, 0.7594], ["O", 0.0018, 0.3566, 0.9118], ["O", 0.7231, 0.5057, 0.8412], ["O", 0.0802, 0.4887, 0.6945], ["Ti", 0.3077, 0.6034, 0.7663], ["O", 0.0725, 0.1344, 0.9054], ["O", 0.0754, 0.121, 0.7503], ["Ho", 0.5132, 0.9883, 0.8847], ["O", 0.3442, 0.9856, 0.915], ["O", 0.5281, 0.527, 0.6423], ["O", 0.2608, 0.116, 0.6998], ["O", 0.3774, 0.5637, 0.6951], ["O", 0.4203, 0.3269, 0.8785], ["Ho", 0.6856, 0.7595, 0.7404], ["O", 0.8472, 0.6748, 0.6417], ["O", 0.2091, 0.2187, 0.8388], ["O", 0.4954, 0.4929, 0.9635], ["Ti", 0.2121, 0.4795, 0.6724], ["O", 0.522, 0.1395, 0.7272], ["Ho", 0.812, 0.0081, 0.6724], ["Ti", 0.0517, 0.8237, 0.8641], ["O", 0.7529, 0.1986, 0.8224], ["O", 0.9295, 0.6007, 0.7889], ["O", 0.4993, 0.7407, 0.7642], ["O", 0.013, 0.5207, 0.6423], ["Ti", 0.3868, 0.0853, 0.7652], ["O", 0.7677, 0.9442, 0.8019], ["Ti", 0.1533, 0.4934, 0.9355], ["Ti", 0.0174, 0.6932, 0.6665], ["Ti", 0.3443, 0.1683, 0.8492], ["O", 0.4718, 0.9679, 0.9641], ["O", 0.6458, 0.3257, 0.7796], ["Ti", 0.0792, 0.9804, 0.7298], ["O", 0.9252, 0.8337, 0.8387], ["O", 0.2328, 0.9907, 0.8636], ["O", 0.3348, 0.1758, 0.961], ["Ho", 0.2234, 0.2626, 0.7912], ["O", 0.607, 0.8553, 0.6975], ["O", 0.9139, 0.8126, 0.7401], ["O", 0.9985, 0.497, 0.9642], ["O", 0.8293, 0.6654, 0.9636], ["Ho", 0.8529, 0.3474, 0.6759], ["O", 0.9939, 0.0123, 0.9625], ["O", 0.9966, 0.0069, 0.6938], ["O", 0.7387, 0.108, 0.8973], ["O", 0.6583, 0.8308, 0.6408], ["O", 0.136, 0.5859, 0.7557], ["Ho", 0.82, 0.3121, 0.8736], ["O", 0.0037, 0.028, 0.6405], ["Ho", 0.384, 0.3671, 0.7192], ["O", 0.0916, 0.7825, 0.6996], ["O", 0.9992, 0.8009, 0.9024], ["Ho", 0.9076, 0.1357, 0.9323], ["Ho", 0.9139, 0.5933, 0.9298], ["O", 0.4475, 0.8077, 0.9124], ["Ti", 0.5473, 0.0905, 0.8193], ["O", 0.4374, 0.4448, 0.8031], ["Ho", 0.017, 0.304, 0.7362], ["Ho", 0.0623, 0.5157, 0.8139], ["Ti", 0.5324, 0.7069, 0.6725], ["Ho", 0.5537, 0.7466, 0.8152], ["O", 0.6792, 0.3486, 0.6428], ["O", 0.3722, 0.1174, 0.8089], ["O", 0.2969, 0.4938, 0.9134], ["Ti", 0.581, 0.4616, 0.7813], ["O", 0.5412, 0.3554, 0.6882], ["O", 0.1694, 0.3326, 0.6414], ["O", 0.5363, 0.1759, 0.8557], ["O", 0.5072, 0.9215, 0.8364], ["O", 0.5492, 0.6306, 0.8549], ["O", 0.1548, 0.8296, 0.6411], ["Ho", 0.1501, 0.0073, 0.9304], ["Ti", 0.6857, 0.2308, 0.7506], ["O", 0.7955, 0.1423, 0.7587], ["O", 0.7075, 0.6593, 0.7929], ["Ho", 0.9687, 0.6284, 0.7389], ["O", 0.3405, 0.6494, 0.6443], ["O", 0.5002, 0.0147, 0.6434], ["Ti", 0.324, 0.8341, 0.9376], ["O", 0.132, 0.3326, 0.9628], ["O", 0.0261, 0.6632, 0.8445], ["O", 0.6229, 0.5736, 0.9086], ["O", 0.5846, 0.5263, 0.7435], ["Ho", 0.5193, 0.6713, 0.9334], ["O", 0.7393, 0.417, 0.9021], ["Ho", 0.1734, 0.3323, 0.8788], ["O", 0.2157, 0.9463, 0.7522], ["O", 0.6709, 0.8469, 0.9628], ["O", 0.1553, 0.6588, 0.9209], ["Ho", 0.5343, 0.3508, 0.9324]]}, "structure_after_r2scan": {"lattice_angstrom": [[9.228, 5.328, 0.0], [-9.228, 5.328, 0.0], [0.0, 0.0, 45.224]], "sites_fractional": [["Si", 0.0043, 0.5046, 0.606], ["Si", 0.1688, 0.8356, 0.6055], ["Si", 0.0021, 0.0048, 0.605], ["Si", 0.1694, 0.3339, 0.6053], ["Si", 0.337, 0.6649, 0.6078], ["Si", 0.3315, 0.1662, 0.6067], ["Si", 0.5065, 0.5035, 0.6065], ["Si", 0.6671, 0.8333, 0.6047], ["Si", 0.5017, 0.0023, 0.6078], ["Si", 0.671, 0.3346, 0.6067], ["Si", 0.8382, 0.6704, 0.6053], ["Si", 0.8343, 0.1695, 0.6059], ["C", 0.1719, 0.6688, 0.5928], ["C", 0.3353, 0.002, 0.5927], ["C", 0.169, 0.1688, 0.5915], ["C", 0.3375, 0.5009, 0.5927], ["C", 0.4996, 0.8338, 0.5931], ["C", 0.5018, 0.3336, 0.5937], ["C", 0.6706, 0.6685, 0.5917], ["C", 0.8337, 0.0018, 0.592], ["C", 0.6677, 0.1679, 0.5924], ["C", 0.8363, 0.502, 0.5921], ["C", 0.0026, 0.8372, 0.5919], ["C", 0.0028, 0.3364, 0.5925], ["Si", 0.1681, 0.667, 0.5507], ["Si", 0.3338, 0.0004, 0.5507], ["Si", 0.1673, 0.167, 0.5501], ["Si", 0.3342, 0.5003, 0.5506], ["Si", 0.4991, 0.8332, 0.5508], ["Si", 0.5001, 0.333, 0.5509], ["Si", 0.6673, 0.6667, 0.5501], ["Si", 0.8331, 0.0002, 0.5502], ["Si", 0.6665, 0.1667, 0.5507], ["Si", 0.8337, 0.5, 0.5504], ["Si", 0.0003, 0.834, 0.5502], ["Si", 0.0003, 0.334, 0.5505], ["C", 0.1667, 0.5, 0.5365], ["C", 0.3333, 0.8333, 0.5365], ["C", 0.1667, 1.0, 0.5365], ["C", 0.3333, 0.3333, 0.5365], ["C", 0.5, 0.6667, 0.5365], ["C", 0.5, 0.1667, 0.5365], ["C", 0.6667, 0.5, 0.5365], ["C", 0.8333, 0.8333, 0.5365], ["C", 0.6667, 1.0, 0.5365], ["C", 0.8333, 0.3333, 0.5365], ["C", 0.0, 0.6667, 0.5365], ["C", 0.0, 0.1667, 0.5365], ["Si", 0.1667, 0.5, 0.4946], ["Si", 0.3333, 0.8333, 0.4946], ["Si", 0.1667, 1.0, 0.4946], ["Si", 0.3333, 0.3333, 0.4946], ["Si", 0.5, 0.6667, 0.4946], ["Si", 0.5, 0.1667, 0.4946], ["Si", 0.6667, 0.5, 0.4946], ["Si", 0.8333, 0.8333, 0.4946], ["Si", 0.6667, 1.0, 0.4946], ["Si", 0.8333, 0.3333, 0.4946], ["Si", 0.0, 0.6667, 0.4946], ["Si", 0.0, 0.1667, 0.4946], ["C", 0.1667, 0.6667, 0.4807], ["C", 0.3333, 0.0, 0.4807], ["C", 0.1667, 0.1667, 0.4807], ["C", 0.3333, 0.5, 0.4807], ["C", 0.5, 0.8333, 0.4807], ["C", 0.5, 0.3333, 0.4807], ["C", 0.6667, 0.6667, 0.4807], ["C", 0.8333, 0.0, 0.4807], ["C", 0.6667, 0.1667, 0.4807], ["C", 0.8333, 0.5, 0.4807], ["C", 0.0, 0.8333, 0.4807], ["C", 0.0, 0.3333, 0.4807], ["Si", 0.1667, 0.6667, 0.4389], ["Si", 0.3333, 0.0, 0.4389], ["Si", 0.1667, 0.1667, 0.4389], ["Si", 0.3333, 0.5, 0.4389], ["Si", 0.5, 0.8333, 0.4389], ["Si", 0.5, 0.3333, 0.4389], ["Si", 0.6667, 0.6667, 0.4389], ["Si", 0.8333, 0.0, 0.4389], ["Si", 0.6667, 0.1667, 0.4389], ["Si", 0.8333, 0.5, 0.4389], ["Si", 0.0, 0.8333, 0.4389], ["Si", 0.0, 0.3333, 0.4389], ["C", 1.0, 0.5, 0.4251], ["C", 0.1667, 0.8333, 0.4251], ["C", 0.0, 0.0, 0.4251], ["C", 0.1667, 0.3333, 0.4251], ["C", 0.3333, 0.6667, 0.4251], ["C", 0.3333, 0.1667, 0.4251], ["C", 0.5, 0.5, 0.4251], ["C", 0.6667, 0.8333, 0.4251], ["C", 0.5, 1.0, 0.4251], ["C", 0.6667, 0.3333, 0.4251], ["C", 0.8333, 0.6667, 0.4251], ["C", 0.8333, 0.1667, 0.4251], ["Si", 1.0, 0.5, 0.3833], ["Si", 0.1667, 0.8333, 0.3833], ["Si", 0.0, 0.0, 0.3833], ["Si", 0.1667, 0.3333, 0.3833], ["Si", 0.3333, 0.6667, 0.3833], ["Si", 0.3333, 0.1667, 0.3833], ["Si", 0.5, 0.5, 0.3833], ["Si", 0.6667, 0.8333, 0.3833], ["Si", 0.5, 1.0, 0.3833], ["Si", 0.6667, 0.3333, 0.3833], ["Si", 0.8333, 0.6667, 0.3833], ["Si", 0.8333, 0.1667, 0.3833], ["C", 0.1667, 0.6667, 0.3693], ["C", 0.3333, 0.0, 0.3693], ["C", 0.1667, 0.1667, 0.3693], ["C", 0.3333, 0.5, 0.3693], ["C", 0.5, 0.8333, 0.3693], ["C", 0.5, 0.3333, 0.3693], ["C", 0.6667, 0.6667, 0.3693], ["C", 0.8333, 0.0, 0.3693], ["C", 0.6667, 0.1667, 0.3693], ["C", 0.8333, 0.5, 0.3693], ["C", 0.0, 0.8333, 0.3693], ["C", 0.0, 0.3333, 0.3693], ["H", 0.1667, 0.6667, 0.3457], ["H", 0.3333, 0.0, 0.3457], ["H", 0.1667, 0.1667, 0.3457], ["H", 0.3333, 0.5, 0.3457], ["H", 0.5, 0.8333, 0.3457], ["H", 0.5, 0.3333, 0.3457], ["H", 0.6667, 0.6667, 0.3457], ["H", 0.8333, 0.0, 0.3457], ["H", 0.6667, 0.1667, 0.3457], ["H", 0.8333, 0.5, 0.3457], ["H", 0.0, 0.8333, 0.3457], ["H", 0.0, 0.3333, 0.3457], ["Si", 0.9959, 0.4993, 0.9998], ["Si", 0.1637, 0.8327, 0.9993], ["Si", 0.9991, 0.9995, 0.9982], ["Si", 0.1595, 0.3287, 0.9986], ["Si", 0.3302, 0.662, 0.0002], ["Si", 0.3324, 0.1659, 0.9977], ["Si", 0.497, 0.495, 0.9998], ["Si", 0.6628, 0.8304, 0.9985], ["Si", 0.4908, 0.9892, 0.9995], ["Si", 0.667, 0.3342, 0.9992], ["Si", 0.8302, 0.6648, 0.9988], ["Si", 0.8297, 0.165, 0.0085], ["C", 0.1645, 0.6656, 0.0134], ["C", 0.3302, 0.9994, 0.0134], ["C", 0.165, 0.1655, 0.0125], ["C", 0.3283, 0.4945, 0.0132], ["C", 0.4973, 0.8285, 0.0141], ["C", 0.4984, 0.3298, 0.0135], ["C", 0.6637, 0.6648, 0.0133], ["C", 0.8316, 0.9978, 0.0132], ["C", 0.6604, 0.1618, 0.0129], ["C", 0.8315, 0.4989, 0.014], ["C", 0.9973, 0.8331, 0.013], ["C", 0.997, 0.3327, 0.0146], ["Si", 0.1663, 0.6671, 0.0552], ["Si", 0.3323, 0.9997, 0.055], ["Si", 0.1673, 0.1665, 0.0547], ["Si", 0.3326, 0.4986, 0.0551], ["Si", 0.4989, 0.8315, 0.0554], ["Si", 0.4996, 0.3328, 0.0551], ["Si", 0.6657, 0.666, 0.055], ["Si", 0.8332, 0.9988, 0.0561], ["Si", 0.6647, 0.1658, 0.0562], ["Si", 0.8329, 0.5005, 0.0553], ["Si", 0.0, 0.8336, 0.0549], ["Si", 0.0003, 0.334, 0.0566], ["C", 0.1667, 0.5, 0.0695], ["C", 0.3333, 0.8333, 0.0695], ["C", 0.1667, 1.0, 0.0695], ["C", 0.3333, 0.3333, 0.0695], ["C", 0.5, 0.6667, 0.0695], ["C", 0.5, 0.1667, 0.0695], ["C", 0.6667, 0.5, 0.0695], ["C", 0.8333, 0.8333, 0.0695], ["C", 0.6667, 1.0, 0.0695], ["C", 0.8333, 0.3333, 0.0695], ["C", 0.0, 0.6667, 0.0695], ["C", 0.0, 0.1667, 0.0695], ["Si", 0.1667, 0.5, 0.1113], ["Si", 0.3333, 0.8333, 0.1113], ["Si", 0.1667, 1.0, 0.1113], ["Si", 0.3333, 0.3333, 0.1113], ["Si", 0.5, 0.6667, 0.1113], ["Si", 0.5, 0.1667, 0.1113], ["Si", 0.6667, 0.5, 0.1113], ["Si", 0.8333, 0.8333, 0.1113], ["Si", 0.6667, 1.0, 0.1113], ["Si", 0.8333, 0.3333, 0.1113], ["Si", 0.0, 0.6667, 0.1113], ["Si", 0.0, 0.1667, 0.1113], ["C", 0.1667, 0.6667, 0.1253], ["C", 0.3333, 0.0, 0.1253], ["C", 0.1667, 0.1667, 0.1253], ["C", 0.3333, 0.5, 0.1253], ["C", 0.5, 0.8333, 0.1253], ["C", 0.5, 0.3333, 0.1253], ["C", 0.6667, 0.6667, 0.1253], ["C", 0.8333, 0.0, 0.1253], ["C", 0.6667, 0.1667, 0.1253], ["C", 0.8333, 0.5, 0.1253], ["C", 0.0, 0.8333, 0.1253], ["C", 0.0, 0.3333, 0.1253], ["Si", 0.1667, 0.6667, 0.167], ["Si", 0.3333, 0.0, 0.167], ["Si", 0.1667, 0.1667, 0.167], ["Si", 0.3333, 0.5, 0.167], ["Si", 0.5, 0.8333, 0.167], ["Si", 0.5, 0.3333, 0.167], ["Si", 0.6667, 0.6667, 0.167], ["Si", 0.8333, 0.0, 0.167], ["Si", 0.6667, 0.1667, 0.167], ["Si", 0.8333, 0.5, 0.167], ["Si", 0.0, 0.8333, 0.167], ["Si", 0.0, 0.3333, 0.167], ["C", 1.0, 0.5, 0.1808], ["C", 0.1667, 0.8333, 0.1808], ["C", 0.0, 0.0, 0.1808], ["C", 0.1667, 0.3333, 0.1808], ["C", 0.3333, 0.6667, 0.1808], ["C", 0.3333, 0.1667, 0.1808], ["C", 0.5, 0.5, 0.1808], ["C", 0.6667, 0.8333, 0.1808], ["C", 0.5, 1.0, 0.1808], ["C", 0.6667, 0.3333, 0.1808], ["C", 0.8333, 0.6667, 0.1808], ["C", 0.8333, 0.1667, 0.1808], ["Si", 1.0, 0.5, 0.2227], ["Si", 0.1667, 0.8333, 0.2227], ["Si", 0.0, 0.0, 0.2227], ["Si", 0.1667, 0.3333, 0.2227], ["Si", 0.3333, 0.6667, 0.2227], ["Si", 0.3333, 0.1667, 0.2227], ["Si", 0.5, 0.5, 0.2227], ["Si", 0.6667, 0.8333, 0.2227], ["Si", 0.5, 1.0, 0.2227], ["Si", 0.6667, 0.3333, 0.2227], ["Si", 0.8333, 0.6667, 0.2227], ["Si", 0.8333, 0.1667, 0.2227], ["C", 0.1667, 0.6667, 0.2366], ["C", 0.3333, 0.0, 0.2366], ["C", 0.1667, 0.1667, 0.2366], ["C", 0.3333, 0.5, 0.2366], ["C", 0.5, 0.8333, 0.2366], ["C", 0.5, 0.3333, 0.2366], ["C", 0.6667, 0.6667, 0.2366], ["C", 0.8333, 0.0, 0.2366], ["C", 0.6667, 0.1667, 0.2366], ["C", 0.8333, 0.5, 0.2366], ["C", 0.0, 0.8333, 0.2366], ["C", 0.0, 0.3333, 0.2366], ["H", 0.1667, 0.6667, 0.2603], ["H", 0.3333, 0.0, 0.2603], ["H", 0.1667, 0.1667, 0.2603], ["H", 0.3333, 0.5, 0.2603], ["H", 0.5, 0.8333, 0.2603], ["H", 0.5, 0.3333, 0.2603], ["H", 0.6667, 0.6667, 0.2603], ["H", 0.8333, 0.0, 0.2603], ["H", 0.6667, 0.1667, 0.2603], ["H", 0.8333, 0.5, 0.2603], ["H", 0.0, 0.8333, 0.2603], ["H", 0.0, 0.3333, 0.2603], ["O", 0.6719, 0.6529, 0.6898], ["Ti", 0.858, 0.6329, 0.8195], ["O", 0.8354, 0.1741, 0.642], ["Ti", 0.6765, 0.5055, 0.6689], ["O", 0.8602, 0.1728, 0.7011], ["Ho", 0.453, 0.1188, 0.6776], ["O", 0.311, 0.5985, 0.8062], ["O", 0.268, 0.4126, 0.7529], ["O", 0.6727, 0.3325, 0.9636], ["O", 0.1673, 0.838, 0.9628], ["O", 0.8469, 0.5365, 0.6885], ["O", 0.8525, 0.3773, 0.733], ["Ti", 0.8524, 0.1209, 0.7981], ["O", 0.5294, 0.0232, 0.7789], ["O", 0.3148, 0.1578, 0.6435], ["O", 0.0403, 0.2848, 0.7918], ["Ti", 0.6134, 0.4916, 0.873], ["Ti", 0.1543, 0.1346, 0.6709], ["O", 0.0369, 0.3736, 0.8517], ["O", 0.1771, 0.2901, 0.6945], ["O", 0.3273, 0.654, 0.9636], ["O", 0.392, 0.2452, 0.7595], ["O", 0.0075, 0.3508, 0.9111], ["O", 0.7429, 0.4781, 0.8431], ["O", 0.0845, 0.4723, 0.6952], ["Ti", 0.3223, 0.5956, 0.7663], ["O", 0.0815, 0.1297, 0.9046], ["O", 0.0844, 0.1112, 0.7504], ["Ho", 0.523, 0.9802, 0.8848], ["O", 0.3491, 0.9791, 0.9145], ["O", 0.5302, 0.5217, 0.6428], ["O", 0.2641, 0.1047, 0.6999], ["O", 0.3857, 0.5523, 0.6954], ["O", 0.4337, 0.3152, 0.8796], ["Ho", 0.6913, 0.7453, 0.7366], ["O", 0.8471, 0.6685, 0.642], ["O", 0.2247, 0.2181, 0.839], ["O", 0.4928, 0.4849, 0.9638], ["Ti", 0.2203, 0.4717, 0.6727], ["O", 0.5285, 0.1288, 0.7265], ["Ho", 0.8166, 0.0017, 0.6722], ["Ti", 0.0593, 0.8097, 0.8641], ["O", 0.7578, 0.184, 0.8227], ["O", 0.942, 0.5835, 0.7896], ["O", 0.5174, 0.7263, 0.7646], ["O", 0.0125, 0.5175, 0.6428], ["Ti", 0.3973, 0.0754, 0.7646], ["O", 0.7797, 0.9359, 0.8041], ["Ti", 0.1556, 0.488, 0.9351], ["Ti", 0.0167, 0.6876, 0.6661], ["Ti", 0.3544, 0.1591, 0.8489], ["O", 0.4726, 0.9646, 0.9643], ["O", 0.6528, 0.31, 0.7781], ["Ti", 0.0829, 0.9669, 0.73], ["O", 0.9254, 0.8082, 0.8395], ["O", 0.2368, 0.9808, 0.8626], ["O", 0.3335, 0.1691, 0.9611], ["Ho", 0.2329, 0.2531, 0.791], ["O", 0.6152, 0.844, 0.6978], ["O", 0.9191, 0.7984, 0.7412], ["O", 0.9976, 0.492, 0.964], ["O", 0.8323, 0.661, 0.9634], ["Ho", 0.8608, 0.3409, 0.6757], ["O", 0.9969, 0.0094, 0.962], ["O", 0.9981, 0.9957, 0.6944], ["O", 0.7468, 0.106, 0.897], ["O", 0.661, 0.8271, 0.641], ["O", 0.1521, 0.5836, 0.7562], ["Ho", 0.8219, 0.3076, 0.8717], ["O", 0.0041, 0.0227, 0.6411], ["Ho", 0.385, 0.3525, 0.7195], ["O", 0.0922, 0.7685, 0.7], ["O", 0.0059, 0.7933, 0.9026], ["Ho", 0.921, 0.1345, 0.9302], ["Ho", 0.9149, 0.5876, 0.9299], ["O", 0.4539, 0.8016, 0.9131], ["Ti", 0.5527, 0.0715, 0.8193], ["O", 0.4463, 0.4346, 0.8023], ["Ho", 0.0246, 0.2929, 0.736], ["Ho", 0.0794, 0.5078, 0.8137], ["Ti", 0.538, 0.6975, 0.6717], ["Ho", 0.5715, 0.7291, 0.8149], ["O", 0.6815, 0.3427, 0.6433], ["O", 0.3814, 0.1078, 0.8089], ["O", 0.2999, 0.486, 0.9134], ["Ti", 0.5856, 0.4456, 0.7796], ["O", 0.5441, 0.3481, 0.689], ["O", 0.1717, 0.3283, 0.6419], ["O", 0.5434, 0.1614, 0.8557], ["O", 0.5171, 0.9061, 0.8373], ["O", 0.5801, 0.617, 0.854], ["O", 0.155, 0.827, 0.6416], ["Ho", 0.1539, 0.9984, 0.9304], ["Ti", 0.6967, 0.2195, 0.7492], ["O", 0.8058, 0.1331, 0.7594], ["O", 0.716, 0.6362, 0.7941], ["Ho", 0.9803, 0.618, 0.7394], ["O", 0.3425, 0.6441, 0.6449], ["O", 0.5011, 0.0097, 0.6436], ["Ti", 0.3291, 0.8291, 0.9376], ["O", 0.1269, 0.3253, 0.963], ["O", 0.044, 0.652, 0.8455], ["O", 0.6234, 0.561, 0.9103], ["O", 0.5885, 0.5153, 0.7425], ["Ho", 0.5204, 0.6616, 0.9338], ["O", 0.743, 0.4142, 0.9014], ["Ho", 0.1802, 0.3263, 0.8781], ["O", 0.223, 0.9384, 0.7525], ["O", 0.6678, 0.8377, 0.9629], ["O", 0.1579, 0.6532, 0.9211], ["Ho", 0.5297, 0.3415, 0.9333]]}, "definitions": "The barrier for holes is the channel's valence edge less the insulator's, and that for electrons is the insulator's conduction edge less the channel's. By our own rule, the glass's valence edge passes over one filled level for every 20 anions, which in oxides usually puts it 0.2 to 0.7 eV under the highest, and with nitrogen can put it further. Its conduction edge passes over up to as many empty levels that are spread over fewer than ten atoms.", "run_times": ["r²SCAN and HSE06 on the channel's crystal in our DFT code (8 atoms): 8 s on 16 vCPUs (Intel Xeon).", "melt, quench and vibrations of the glass with PET-MAD, 6 runs (99 atoms): 982 to 1,122 s each on 4 vCPUs (Intel Xeon).", "r²SCAN relaxation of the glass in our DFT code, 6 runs (99 atoms): 205 to 442 s each on 16 vCPUs (AMD EPYC, Intel Xeon).", "levels of the glass in our DFT code, once with HSE06 and twice with dielectric-dependent PBE0, 6 runs (99 atoms): 241 to 452 s each on 16 vCPUs (AMD EPYC).", "melt and quench of the insulator on the channel with PET-MAD, 10 runs (279 atoms): 628 to 1,791 s each on 16 vCPUs (AMD EPYC, Intel Xeon).", "r²SCAN relaxation of the stack in our DFT code, 10 runs (375 atoms): 253 to 463 s each on 16 vCPUs (AMD EPYC, Intel Xeon)."]}